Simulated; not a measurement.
{"formula": "Hf2NiP", "space_group": "P2_1/m", "property": "Bader charges", "method": {"name": "r²SCAN, with Bader's analysis of the density", "program": "our DFT code", "known_error": "In our tests on over 100 crystals, our DFT code's and VASP's mean charges of an element differed by 0.01 e in the median, and by about 0.3 e at most, in perchlorates, where our DFT code's match a calculation with all the electrons."}, "notes": ["Sites are numbered by element in the order of the structure's list, and are given only where an element's atoms differ by 0.05 e or more.", "A Bader charge is not an oxidation state: in a salt it's usually smaller, and in an alloy it also counts how the atoms share the space.", "Our own script averages the atoms' charges, and gives any maximum of the density on a bond between two like atoms of a non-metal or metalloid to those atoms.", "Electrons between the atoms, as in an electride, count as an atom's unless the density has a maximum there.", "The values leave out spin–orbit coupling."], "values": {"mean_charges_e": {"Hf": 1.53, "Ni": -1.4, "P": -1.67}, "charges_of_unlike_sites_e": {"Hf1": 1.51, "Hf2": 1.56}, "mean_basin_volumes_Å3": {"Hf": 14.2, "Ni": 16.8, "P": 19.2}}, "structure": {"cell": {"a": 5.158, "b": 3.573, "c": 7.406, "beta": 109.46}, "sites": [["Hf", "2e", 0.2147, 0.25, 0.4248], ["Hf", "2e", 0.7217, 0.25, 0.929], ["Ni", "2e", 0.1448, 0.25, 0.7914], ["P", "2e", 0.6408, 0.25, 0.2897]], "relaxed_in": "r²SCAN", "starting_structure": "a calculated one from the Materials Project"}, "ground_state": {"method": "r²SCAN", "program": "our DFT code", "energy_above_hull_meV_per_atom": 0, "magnetic_order": "none"}, "run_times": {"this_property": ["Our DFT code, r²SCAN single point with Bader charges (8 atoms, 672 k-points): 21 s on 16 vCPUs (AMD EPYC)."]}}